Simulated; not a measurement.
{"formula": "Pb7Cl2F12", "space_group": "P-6", "property": "electric field gradients and quadrupole couplings", "method": {"name": "r²SCAN", "program": "dft", "known_error": "In our tests on 74 crystals, 83 quadrupole couplings of various elements lay typically 10% from the measured ones, and within 25% four times in five, though small ones can be far off."}, "notes": ["The gradients are for atoms at rest. Vzz is the tensor's principal value of largest size. A coupling is the size of eQVzz/h, for the isotope's tabulated quadrupole moment Q (Stone, IAEA, INDC(NDS)-0833, 2021). A site's number counts its element's sites in the structure's order.", "Spin–orbit coupling is left out, which can move the gradients at and beside Pb. In our tests it moved some heavy elements' by next to nothing, and Bi's in Bi₂Se₃ by over half.", "We haven't compared a gradient at Pb1, Pb2 and Pb3 with measurement, so the known error doesn't cover it.", "The remaining notes are on the crystal's structure and ground state.", "Without spin–orbit coupling, the gap in r²SCAN of a halide of Tl or Pb is typically about 10% too narrow.", "With spin–orbit coupling a gap in r²SCAN is usually too narrow, so it needn't be nearer the real one than the gap without."], "caution": "Some of these results are doubtful; see the notes after them.", "structure": {"cell": {"a": 10.253, "c": 3.972}, "sites": [["Pb", "1a", 0, 0, 0], ["Pb", "3j", 0.4147, 0.1069, 0], ["Pb", "3k", 0.1132, 0.7143, 0.5], ["Cl", "1c", "1/3", "2/3", 0], ["Cl", "1f", "2/3", "1/3", 0.5], ["F", "3j", 0.1135, 0.278, 0], ["F", "3j", 0.432, 0.3836, 0], ["F", "3k", 0.0374, 0.4254, 0.5], ["F", "3k", 0.2073, 0.1302, 0.5]], "relaxed_in": "r²SCAN", "starting_structure": "a measured one from the Crystallography Open Database"}, "values": {"sites": {"Pb1": {"Vzz_1e21_V_per_m2": 7.46, "asymmetry": 0.0}, "Pb2": {"Vzz_1e21_V_per_m2": -4.14, "asymmetry": 0.29}, "Pb3": {"Vzz_1e21_V_per_m2": 6.54, "asymmetry": 0.35}, "Cl1": {"Vzz_1e21_V_per_m2": 1.04, "asymmetry": 0.0, "Vzz_axis": "along c", "isotope": "35Cl", "quadrupole_coupling_size_MHz": 2.05, "highest_NQR_line_MHz": 1.03}, "Cl2": {"Vzz_1e21_V_per_m2": 1.22, "asymmetry": 0.0, "Vzz_axis": "along c", "isotope": "35Cl", "quadrupole_coupling_size_MHz": 2.41, "highest_NQR_line_MHz": 1.21}, "F1": {"Vzz_1e21_V_per_m2": 1.29, "asymmetry": 0.81}, "F2": {"Vzz_1e21_V_per_m2": 1.92, "asymmetry": 0.78}, "F3": {"Vzz_1e21_V_per_m2": -2.45, "asymmetry": 0.63}, "F4": {"Vzz_1e21_V_per_m2": 1.38, "asymmetry": 0.69}}}, "ground_state": {"method": "r²SCAN", "program": "dft", "energy_above_hull_meV_per_atom": 0, "magnetic_order": "none"}, "notes_on_the_results": {"notes": ["By Löwdin's projections, Cl1's p orbital along the axis of Vzz holds 1.83 electrons, and the two across it 1.85 each on average; Cl2's p orbital along the axis of Vzz holds 1.82 electrons, and the two across it 1.84 each on average. These counts move charge from anions to cations, so they compare only between sites with like neighbours, and to about 0.03 electron. In our tests an imbalance of under 0.2 electron followed the gradient poorly.", "Where the asymmetry is near 1, Vzz's sign and axis say little."]}, "run_times": {"this_property": ["r²SCAN single point with electric field gradients (21 atoms, 160 k-points): 35 s on 4 vCPUs (AMD EPYC).", "r²SCAN single point (21 atoms, 160 k-points): 42 s on 4 vCPUs (AMD EPYC).", "Together these used 5.1 vCPU-minutes."]}}